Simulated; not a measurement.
{"formula": "LiTlHPO3", "space_group": "C2", "property": "lattice thermal conductivity", "of": {"temperature_K": 300}, "method": {"name": "the phonons' Boltzmann equation by relaxation times, with three-phonon and isotope scattering, and wave-like tunnelling between branches, on forces from r²SCAN+rVV10", "program": "The DFT code and phono3py 4.13, with our own scripts for the force constants", "known_error": "In our tests near 300 K, some in PBEsol, crystals that were too anharmonic for this method or had imaginary modes came out at 0.3 to 4 times the measured value."}, "notes": ["Hydrogen's zero-point motion is large, and its effect on the force constants is left out.", "Wavevectors q are in the reciprocal axes of the conventional cell.", "The vibrations are calculated without spin–orbit coupling, which can shift them with such heavy atoms.", "The remaining notes are on the crystal's structure and ground state.", "The gap in r²SCAN+rVV10 is typically 20 to 30% too narrow, by our tests.", "With spin–orbit coupling a gap in r²SCAN+rVV10 is usually too narrow, so it needn't be nearer the real one than the gap without."], "caution": "Some of these results are doubtful; see the notes after them.", "values": {}, "structure": {"cell": {"a": 14.194, "b": 5.006, "c": 5.317, "beta": 90.73}, "sites": [["Li", "4c", 0.2483, 0, 0.1843], ["Tl", "4c", 0.0891, 0.0319, 0.7497], ["H", "4c", 0.0568, 0.6013, 0.2177], ["P", "4c", 0.1429, 0.4919, 0.3083], ["O", "4c", 0.1362, 0.1904, 0.268], ["O", "4c", 0.1494, 0.5633, 0.5871], ["O", "4c", 0.2202, 0.6218, 0.1512]], "relaxed_in": "r²SCAN+rVV10", "starting_structure": "a measured one from the Crystallography Open Database"}, "ground_state": {"method": "r²SCAN+rVV10", "program": "dft", "energy_above_hull_meV_per_atom": 1, "magnetic_order": "none"}, "notes_on_the_results": {"notes": ["The conductivity isn't settled, since the fitted force constants give imaginary phonons, among them a long sound wave of 7i cm⁻¹ at q = (0, 1/11, 0) (in the Brillouin zone of C2), with 70% of its kinetic energy on Tl, 16% on O and 11% on P, which may be the fit's error or a real instability.", "With the imaginary modes simply left out, phono3py gives 1.2 W/(m K) at 300 K, as a mean over directions, with principal values from 0.70 to 1.5. That is by relaxation times and tunnelling, and without four-phonon scattering. It may be far off, and counts as no value. In our test in DFT, five real crystals with modes of up to 110i cm⁻¹ came out at 0.3 to 1.9 times their measured conductivities.", "A separate calculation of its harmonic spectrum, by frozen waves, found no imaginary mode at its own wavevectors."]}, "run_times": {"this_property": ["Drawing of randomly displaced supercells: 2 s on 4 vCPUs (AMD EPYC).", "r²SCAN+rVV10 single point, 124 runs: from 5 s (42 atoms, 2×2×2 k-mesh) to 13 s (70 atoms, 2×2×2 k-mesh) on 16 vCPUs (AMD EPYC), summing to 17 min.", "r²SCAN+rVV10 single point, 22 runs: from 11 s to 16 s (both of those: 56 atoms, 4 k-points) on 4 vCPUs (AMD EPYC), summing to 4.9 min.", "r²SCAN DFPT permittivity and Born charges with their ground state (14 atoms, 60 k-points, further k-points of its own for the field's response): 12 s on 16 vCPUs (AMD EPYC).", "phono3py, harmonic phonons, after a fit of force constants to given forces (14 atoms, 594 q-points): 4.8 min on 16 vCPUs (AMD EPYC).", "phono3py, phonon Boltzmann transport by relaxation times with three-phonon scattering, after a fit of force constants to given forces (14 atoms, 594 q-points): 5.2 min on 16 vCPUs (AMD EPYC).", "Together these used 7.6 vCPU-hours."]}}